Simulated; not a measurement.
{"formula": "ScNb2O6", "space_group": "P2_1/c", "property": "surface energy and work function", "of": {"face": "(0 0 1)", "termination": "O, with Nb at 0.21 Å beneath it as cut"}, "method": {"name": "r²SCAN on a slab", "program": "dft", "known_error": "In our r²SCAN tests, work functions were 0.2 eV too low on average and up to 0.7 (37 faces of 16 crystals), and five elements' mean surface energies within 21% of measurement; compounds' are untested."}, "notes": ["The surface stress is rough: in our test on one face of a metal, it went from 0.8 to 1.9 N/m with the mesh and the thickness.", "The cut breaks 10.6 Nb–O (2.00 to 2.07 Å) and 5.3 Sc–O (2.09 Å) bonds per nm², for the two new faces together.", "The slab is bare and stoichiometric. A learned potential (PET-OMat) chose its cut and starting positions, from which r²SCAN relaxed it. A reconstruction may have been missed, and no other thickness was tried.", "The remaining notes are on the crystal's structure and ground state.", "Without a U, r²SCAN can turn an insulating oxide or halide with moments into a metal.", "r²SCAN can give a metal moments that are too large, or that the real one lacks, and can choose the wrong order."], "caution": "Some of these results are doubtful; see the notes after them.", "structure": {"cell": {"a": 7.879, "b": 4.77, "c": 5.701, "beta": 94.07}, "sites": [["Sc", "2a", 0, 0, 0], ["Nb", "4e", 0.3274, 0.0049, 0.3434], ["O", "4e", 0.1099, 0.1883, 0.3058], ["O", "4e", 0.244, 0.7057, 0.5552], ["O", "4e", 0.4377, 0.1971, 0.6391]], "relaxed_in": "r²SCAN", "starting_structure": "a calculated one from the Open Quantum Materials Database", "slab": {"atoms": 36, "thickness_A": 11.4, "surface_cell": {"a": 4.77, "b": 7.88, "gamma": 90.0}}}, "values": {"surface_energy_J_per_m2": 0.93, "work_function_eV": null, "tensile_surface_stress_averaged_over_directions_N_per_m": -1.3, "outer_atoms_move_out_from_slab_middle_A": {"O": 0.1}}, "ground_state": {"method": "r²SCAN", "program": "dft", "energy_above_hull_meV_per_atom": 46, "magnetic_order": "ferromagnetic", "kind_of_order_is_decided_in_this_method": false}, "notes_on_the_results": {"notes": ["The crystal has next to no gap, but the slab has one of 0.86 eV, and its Fermi level is taken at the middle of that. So its levels are unreliable, and aren't given as values.", "By its gap, even the slab's middle seems to have lost the crystal's carriers. So the surface energy and stress may depend on the slab's thickness, and needn't be a thick crystal's.", "The slab loses the crystal's weak moments, of up to 0.22 μB, so its energy is counted from the crystal without them. A run can lose moments even where they would lower its energy, so a slab with moments may be lower.", "The remaining notes are on the crystal's structure and ground state.", "The magnetic order is undecided, since the lowest states are too close to rank with confidence."]}, "run_times": {"this_property": ["The learned potential PET-OMat, first guess at the structure, which DFT may not use (18 atoms): 8 s on 4 vCPUs (AMD EPYC).", "The learned potential PET-OMat, screening and relaxations of candidate slabs, 4 runs: from 1.8 min (at most 96 atoms, 1 face) to 5.4 min (at most 172 atoms, 3 faces) on 16 vCPUs (AMD EPYC), summing to 14 min.", "r²SCAN relaxation in a fixed cell (72 atoms, 20 k-points, spin-polarised, cell with vacuum, 9 steps): 11 s on one H100 GPU.", "r²SCAN single point, 2 runs (spin-polarised): 6 s (18 atoms, 960 k-points) and 9 s (72 atoms, 48 k-points, cell with vacuum) on one H100 GPU.", "r²SCAN relaxation in a fixed cell, 4 runs (36 atoms, spin-polarised, cell with vacuum): from 62 s (40 k-points, 6 steps) to 2.0 min (56 k-points, 9 steps) on 16 vCPUs (AMD EPYC), summing to 6.4 min.", "r²SCAN single point, 6 runs: from 36 s (18 atoms, 1,008 k-points) to 71 s (18 atoms, 1,080 k-points, spin-polarised) on 16 vCPUs (AMD EPYC), summing to 4.8 min.", "r²SCAN single point with band energies, 2 runs (36 atoms, cell with vacuum): 52 s (120 k-points, bands at 28 k-points) and 69 s (84 k-points, bands at 22 k-points) on 16 vCPUs (AMD EPYC).", "Together these used 7.2 vCPU-hours and 25 s of an H100.", "These runs were for 3 cuts of its faces together."]}}